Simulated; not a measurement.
{"what": "Decomposition of AlH3(N(CH3)3) in the gas", "formula": "AlC3H12N", "about": "The first step by which one uncharged molecule falls into two, in the gas, which competes with atomic layer deposition. Routes of several steps, chains of radicals, reactions between molecules and those on surfaces weren't searched, and any of them can be far faster. The molecule is a precursor, a co-reactant or a possible by-product of a cycle that deposits a conductor, and may never have been made. Formulas show which atoms are joined, and no multiple bonds.", "method": {"program": "Our DFT code, in Gaussian basis sets, with all electrons and scalar relativity (X2C), but for the values that are marked as in plane waves.", "search": "The learned potential OrbMol-v2 searched each species' shapes, conformers and spins. It also ranked the breaking of every bond outside a ring, and the usual eliminations, in which an atom or group moves through a ring of up to six to another that then leaves. It sought the saddles of up to six with low products. DFT followed the loss of each ligand from a metal, and what the potential found likeliest of the rest. Retro-ene steps, those that break two bonds of a ring, and most within one alkyl group weren't searched.", "structures": "The lowest few forms of each low spin, and the saddles, were relaxed in PBE0-D3(BJ), which also gave the harmonic vibrations. That used x2c-TZVPPall on C and H, and the energies' basis on other atoms.", "energies": "Single points on those structures, each with a search for lower electronic states, in x2c-TZVPPall (quadruple zeta from K on) with added diffuse functions, and with no counterpoise correction. Open shells are unrestricted, and so is a singlet where that lowers it. Each species has the spin that is lowest in ωB97M-V, which is the main method, and a saddle has the molecule's. ωB97M(2) is a double hybrid, which can fail badly for a partly filled d shell.", "CCSD(T)": "On restricted Hartree–Fock orbitals, in x2c-TZVPPall, plus MP2's change on going to x2c-QZVPPall with added diffuse functions. Hf to Hg instead have cc-pwCVTZ-PP and cc-pwCVQZ-PP, with core potentials. The valence is correlated, with any shells just under it. It isn't extrapolated to a complete basis.", "ωB97M-V in PySCF": "A repeat in a second code, PySCF, on the same structures, in def2-TZVPPD, which has core potentials beyond Kr and otherwise no relativity.", "plane_waves": "Four functionals that are used on metals' surfaces are shown for comparison, and enter no rate. They are PAW single points on the same structures and spins, with 10 Å or more between periodic images, and cutoffs centred on 510 or 570 eV. RPBE has no dispersion, and optB88-vdW is close kin to rev-vdW-DF2, so their agreement shows little.", "thermal_terms": "An ideal gas of rigid rotors with unscaled harmonic vibrations, in one conformer. The entropy of modes under about 100 cm⁻¹ is damped by Grimme's formula. All the methods share these terms, and the spin–orbit shift.", "charges_and_bond_orders": "Intrinsic charges come from our DFT code's own form of intrinsic atomic orbitals, and bond orders are Wiberg–Mayer indices in similar orbitals.", "rates": "A channel with a saddle has transition-state theory's rate, with no tunnelling. One without is a rough ceiling, as no path was calculated: the equilibrium constant, times the rate at which its products would rejoin at every collision of hard spheres 5 Å across. That ceiling and kT/h cap every channel. A barrier to rejoining, a change of spin or the need to line up can make the real rate lower by powers of ten. Each is then slowed to 100 Pa of N2 by Lindemann and Hinshelwood's formula, with strong collisions and harmonic states. They're forward rates alone, and an error of 10 kJ/mol changes one 8-fold at 300 °C. The shared entropies' error can be tenfold too, and isn't in the spread."}, "check_against_measurements": "On 25 measured binding enthalpies of neutral ligands (mostly CO on transition metals, and amines and ethers on group 13), ωB97M-V is off by a mean of 13 kJ/mol (12%), and misses the marks that were set beforehand. On 36 measured main-group bond enthalpies (nearly all to H, halogens or alkyls, and none of them to Ga or In), ωB97M-V is off by a mean of 10 kJ/mol (3.1%), and passes the marks that were set beforehand. Against 5 measured rates of silanes' and aluminium alkyls' eliminations at high pressure, the rates were off by a mean factor of 18.1 in ωB97M-V, 19.8 in PBE0-D3(BJ) and 86.0 in r²SCAN-D4. As free-energy barriers, in ωB97M-V, 8 differences between them of over 0.2 eV (0.68 on average) were 29% off, and 100% had the right sign. So ωB97M-V missed our pass mark (tenfold, with differences under 50% off and 85% right in sign). No transition metal's rate was checked, nor the slowing at low pressure.", "searched": {"starts_of_the_molecule": 20, "channels_ranked_by_the_learned_potential": 6, "saddles_sought": 1, "saddles_that_it_found": 1}, "channels": [{"reaction": "AlH3(N(CH3)3) → AlH3 + N(CH3)3", "how": "a ligand leaves the metal", "products_less_the_molecule": {"enthalpy_at_298_K_kJ_per_mol": {"ωB97M-V": 136.2, "PBE0-D3(BJ)": 136.3, "r²SCAN-D4": 139.1, "ωB97M(2)": 137.0, "CCSD(T)": 138.4, "ωB97M-V in PySCF": 136.0}, "agreement": "They agree on its sign, and span 3 kJ/mol, or 2% of ωB97M-V's.", "the_same_in_plane_waves": {"rev-vdW-DF2": 124.7, "r²SCAN+rVV10": 142.2, "optB88-vdW": 127.6, "RPBE": 93.8}, "PBE0-D3(BJ)_entropy_at_298_K_and_1_bar_J_per_mol_K": 151}, "ceiling_on_the_forward_rate_at_300_°C": {"log10_per_s_in_100_Pa_of_N2": {"ωB97M-V": 4.2, "PBE0-D3(BJ)": 4.2, "r²SCAN-D4": 4.1, "ωB97M(2)": 4.2, "CCSD(T)": 4.1}, "in_ωB97M-V": {"at_high_pressure": {"log10_per_s": 5.3, "Arrhenius_energy_kJ_per_mol": 131, "log10_of_the_prefactor_per_s": 17.3}, "log10_of_the_share_of_10_Pa_of_this_reactant_that_this_step_alone_would_split_at_equilibrium": -0.4}}}, {"reaction": "AlH3(N(CH3)3) → AlH2(N(CH3)3) + H", "how": "a ligand leaves the metal", "products_less_the_molecule": {"enthalpy_at_298_K_kJ_per_mol": {"ωB97M-V": 381.0, "PBE0-D3(BJ)": 349.4, "r²SCAN-D4": 352.9, "ωB97M(2)": 373.2, "CCSD(T)": 370.3, "ωB97M-V in PySCF": 380.9}, "agreement": "They agree on its sign, and span 32 kJ/mol, or 8% of ωB97M-V's.", "the_same_in_plane_waves": {"rev-vdW-DF2": 360.3, "r²SCAN+rVV10": 352.5, "optB88-vdW": 362.1, "RPBE": 337.2}, "PBE0-D3(BJ)_entropy_at_298_K_and_1_bar_J_per_mol_K": 126}, "ceiling_on_the_forward_rate_at_300_°C": {"log10_per_s_in_100_Pa_of_N2": {"ωB97M-V": -17.5, "PBE0-D3(BJ)": -14.6, "r²SCAN-D4": -14.9, "ωB97M(2)": -16.8, "CCSD(T)": -16.5}, "in_ωB97M-V": {"at_high_pressure": {"log10_per_s": -17.5, "Arrhenius_energy_kJ_per_mol": 381, "log10_of_the_prefactor_per_s": 17.3}, "log10_of_the_share_of_10_Pa_of_this_reactant_that_this_step_alone_would_split_at_equilibrium": -12.0}}}], "these_channels_together": {"conditions": "10 Pa of the vapour in 100 Pa of N2. In ωB97M-V at 300 °C the fastest is AlH3(N(CH3)3) → AlH3 + N(CH3)3, which has only a ceiling. It's for single molecules, with no oligomer counted.", "fastest_of_them_at_300_°C": "the same in every method", "log10_of_the_ceiling_on_the_forward_rate_per_s": {"100 °C": {"ωB97M-V": -1.3, "PBE0-D3(BJ)": -1.3, "r²SCAN-D4": -1.7, "ωB97M(2)": -1.4, "CCSD(T)": -1.6}, "200 °C": {"ωB97M-V": 2.3, "PBE0-D3(BJ)": 2.3, "r²SCAN-D4": 2.0, "ωB97M(2)": 2.2, "CCSD(T)": 2.1}, "300 °C": {"ωB97M-V": 4.2, "PBE0-D3(BJ)": 4.2, "r²SCAN-D4": 4.1, "ωB97M(2)": 4.2, "CCSD(T)": 4.1}, "400 °C": {"ωB97M-V": 5.3, "PBE0-D3(BJ)": 5.3, "r²SCAN-D4": 5.2, "ωB97M(2)": 5.3, "CCSD(T)": 5.3}}, "spread_across_methods_in_powers_of_ten": {"100 °C": 0.4, "200 °C": 0.2, "300 °C": 0.1, "400 °C": 0.1}, "°C_at_which_the_ceiling_on_the_forward_rate_reaches_0.01_per_s": {"ωB97M-V": 85, "PBE0-D3(BJ)": 85, "r²SCAN-D4": 95, "ωB97M(2)": 90, "CCSD(T)": 90}, "°C_at_which_AlH3(N(CH3)3) → AlH3 + N(CH3)3_alone_would_split_1%_of_10_Pa_of_its_reactant_at_equilibrium": {"ωB97M-V": 175, "PBE0-D3(BJ)": 175, "r²SCAN-D4": 185, "ωB97M(2)": 175, "CCSD(T)": 180}}, "species": [{"species": "AlH3(N(CH3)3)", "spin_in_ωB97M-V": "singlet", "in_PBE0-D3(BJ)": {"ligands": [{"ligand": "N(CH3)3", "count": 1, "distances_Å": {"Al–N": [2.051]}, "summed_bond_order": 0.41, "intrinsic_charge_e": 0.27}, {"ligand": "H", "count": 3, "distances_Å": {"Al–H": [1.605]}, "summed_bond_order": 0.91, "intrinsic_charge_e": -0.26}], "centre's_charge_e": {"intrinsic": 0.51, "Bader": 2.27}, "dipole_moment_D": 5.14, "highest_filled_level_eV": -7.35, "orbital_gap_eV": 6.91, "zero_point_energy_kJ_per_mol": 377.9, "entropy_at_298_K_J_per_mol_K": 344, "atoms_Å": "Al 0.000 0.000 0.000; C 2.591 0.695 1.050; H 3.489 1.320 1.097; H 2.100 0.690 2.023; H 2.871 -0.326 0.794; N 1.658 1.207 0.042; C 2.288 1.191 -1.283; H 1.574 1.550 -2.023; H 2.569 0.169 -1.533; H 3.178 1.829 -1.294; C 1.241 2.571 0.386; H 0.752 2.561 1.359; H 0.531 2.927 -0.360; H 2.106 3.242 0.417; H 0.689 -1.396 -0.387; H -0.503 0.176 1.513; H -0.848 0.738 -1.146"}}, {"species": "AlH3", "spin_in_ωB97M-V": "singlet", "in_PBE0-D3(BJ)": {"ligands": [{"ligand": "H", "count": 3, "distances_Å": {"Al–H": [1.584]}, "summed_bond_order": 0.93, "intrinsic_charge_e": -0.23}], "centre's_charge_e": {"intrinsic": 0.7, "Bader": 2.22}, "atoms_Å": "Al 0.000 0.000 0.000; H -1.495 0.428 0.302; H 0.304 -1.413 -0.650; H 1.192 0.985 0.348"}}, {"species": "N(CH3)3", "spin_in_ωB97M-V": "singlet", "in_PBE0-D3(BJ)": {"bond_lengths_Å": {"C–H": [1.09, 1.11], "C–N": [1.44]}, "atoms_Å": "C 0.000 0.000 0.000; H 1.049 0.236 -0.190; H -0.224 0.260 1.036; H -0.131 -1.092 -0.114; N -0.844 0.758 -0.891; C -0.525 0.485 -2.271; H -0.694 -0.572 -2.547; H -1.140 1.107 -2.925; H 0.523 0.722 -2.465; C -2.240 0.519 -0.619; H -2.467 0.780 0.416; H -2.531 -0.536 -0.778; H -2.857 1.140 -1.270"}}, {"species": "AlH2(N(CH3)3)", "spin_in_ωB97M-V": "doublet", "in_PBE0-D3(BJ)": {"ligands": [{"ligand": "N(CH3)3", "count": 1, "distances_Å": {"Al–N": [2.074]}, "summed_bond_order": 0.42, "intrinsic_charge_e": 0.26}, {"ligand": "H", "count": 2, "distances_Å": {"Al–H": [1.611]}, "summed_bond_order": 0.91, "intrinsic_charge_e": -0.25}], "centre's_charge_e": {"intrinsic": 0.23, "Bader": 1.55}, "atoms_Å": "Al 0.000 0.000 0.000; C -0.918 1.999 1.905; H -1.670 2.682 2.314; H -0.601 1.302 2.680; H -0.051 2.569 1.572; N -1.466 1.248 0.771; C -1.879 2.174 -0.289; H -2.262 1.604 -1.134; H -2.657 2.855 0.076; H -1.016 2.751 -0.618; C -2.611 0.441 1.204; H -2.290 -0.253 1.981; H -2.985 -0.132 0.357; H -3.409 1.082 1.595; H -0.869 -0.643 -1.195; H 1.069 1.139 -0.395"}}, {"species": "H", "spin_in_ωB97M-V": "doublet"}], "relaxed_again_in_plane_waves": {"method": "From the same search, relaxed in rev-vdW-DF2 with the spin held, and with vibrations by finite differences. Its entropy is harmonic, at 1 bar, with softer modes raised to 50 cm⁻¹.", "species": [{"species": "AlH3(N(CH3)3)", "in_rev-vdW-DF2": {"spin": "singlet", "entropy_at_298_K_J_per_mol_K": 346, "wavenumbers_cm⁻¹_(imaginary_as_negative)": "152 200 201 234 280 280 281 402 402 495 516 517 738 751 752 819 992 992 1036 1084 1085 1215 1236 1236 1390 1390 1427 1431 1441 1442 1454 1455 1469 1792 1793 1808 2924 2924 2930 3016 3016 3018 3050 3053 3053"}}]}, "run_times": ["search over shapes, conformers and spins, with the learned potential OrbMol-v2, 4 runs (4 to 17 atoms): 11 to 46 s each on 4 vCPUs (AMD EPYC, Intel Xeon).", "rev-vdW-DF2 relaxations and vibrations in plane waves, in our DFT code (17 atoms): 1,006 s on 8 vCPUs (AMD EPYC).", "single points in four functionals in plane waves, in our DFT code, 6 runs (1 to 17 atoms): 65 to 96 s each on 8 vCPUs (AMD EPYC).", "PBE0-D3(BJ) relaxations and vibrations, in our DFT code (17 atoms): 33 s on 8 vCPUs (AMD EPYC).", "single points in four functionals, with PBE0's charges and bond orders, in our DFT code (17 atoms): 41 s on 8 vCPUs (AMD EPYC).", "survey of the ways to fall apart, with the learned potential OrbMol-v2 (17 atoms): 31 s on 4 vCPUs (Intel Xeon).", "CCSD(T) in a triple-zeta basis, and MP2 in a quadruple-zeta one, in our DFT code, 2 runs (16 to 17 atoms): 48 to 167 s each on 16 vCPUs (AMD EPYC).", "PBE0-D3(BJ) relaxations and vibrations, in our DFT code, 4 runs (1 to 16 atoms): 3 to 68 s each on 4 vCPUs (AMD EPYC).", "single points in four functionals, with PBE0's charges and bond orders, in our DFT code, 4 runs (1 to 16 atoms): 4 to 43 s each on 4 vCPUs (AMD EPYC).", "CCSD(T) in a triple-zeta basis, and MP2 in a quadruple-zeta one, in our DFT code, 2 runs (1 to 4 atoms): 2 to 3 s each on 4 vCPUs (AMD EPYC).", "CCSD(T) in a triple-zeta basis, and MP2 in a quadruple-zeta one, in our DFT code (13 atoms): 24 s on 8 vCPUs (AMD EPYC).", "search for a saddle point, with the learned potential OrbMol-v2 (17 atoms): 111 s on 4 vCPUs (Intel Xeon)."]}